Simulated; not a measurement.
{"reaction": "[Sn(OH)₆]²⁻ + C₆H₈O₇ ⇌ [Sn(C₆H₅O₇)(OH)₃]²⁻ + 3 H₂O", "what": "Exchange of hydroxide, oxide or water for C₆H₈O₇, to give Sn(IV) with 1 × citrate, at a net charge of −2", "ligand": {"name": "citrate", "as_a_neutral_molecule": "C₆H₈O₇", "SMILES_without_its_movable_protons,_and_with_its_donors_numbered": "[O-:1]C(CC([O-:4])=[O:5])(CC([O-:6])=[O:7])C([O-:2])=[O:3]"}, "about": "An equilibrium in water at 25 °C and infinite dilution, of the sort that decides what wet etches, cleans and polishes dissolve and keep in solution. A complex here has one central atom, and is given in its lowest form found, with whatever number of bound waters that has. Ions and ligands are crossed to fill series, so many of these species would really precipitate, polymerise or react further, or form too slowly to be seen, and none of that is considered.", "series": ["Exchange of hydroxide, oxide or water for C₆H₈O₇, to give M(IV) with 1 × citrate, at a net charge of −2", "Exchange of hydroxide, oxide or water for L, with a charge of 0, to give Sn(IV) with 1 × L, at a net charge of −2", "Exchange of hydroxide, oxide or water for C₆H₈O₇, to give Sn(IV) with n × citrate, at a net charge of −2", "Exchange of hydroxide, oxide or water for C₆H₈O₇, to give Sn(IV) with 1 × citrate, at a net charge of q"], "method": {"solvent": "There are two models of the water, both inside a continuum. The fuller one gives each solute 12 explicit outer waters, beyond any that are bound to its centre. The other has no outer waters. The continuum has no hydrogen bonds, and hydrates small or highly charged ions too weakly, so without outer waters a reaction that neutralises charge is often too favourable by many powers of ten.", "structures": "The learned potential OrbMol-v2, with a cheap continuum and corrections from DFT, searched the number of bound waters, the donors, the protons' places, the shape and the conformation. The lowest forms were then relaxed in B3LYP-D4 by PySCF, in C-PCM water with SMD's radii, with def2-SVP on H to F, def2-TZVP on heavier atoms (less the main groups' f functions), and diffuse functions on N, chalcogens and halogens. They were ranked by their free energy in ωB97M-V, the main method, less 8 kJ/mol for each bound water, which is our estimate of its gain from outer waters. The lowest was given outer waters, as were any close second and any likely form with one or two more bound waters, which may last only among outer ones. The lowest of those was then taken, by that method and the potential's vibrations, or by DFT's own where those were in doubt. It's used in every method. The model with no outer waters uses the form from which that cluster was begun, which needn't be its own lowest. Except under its clusters, a species is described below as it is with no outer waters.", "outer_waters": "The learned potential searched about 250 arrangements of the outer waters on that form, and B3LYP-D4 relaxed the whole of the likeliest cluster in which the solute keeps its protons and ligands. Its vibrations are from one-sided differences of DFT's forces, less the potential's estimate of their anharmonic error. A solute X has the chemical potential of X(H₂O)₁₂, less that of (H₂O)₁₂ at a twelfth of the liquid's concentration. One minimum so stands for the liquid's many arrangements. Bound waters may come off as it relaxes, which leaves more than 12 outer ones, and those further ones are subtracted at water's own chemical potential. The solute's conformation isn't searched again among the waters, so it may keep an inner hydrogen bond that they would really open. A free ligand, or an ion with only water's ligands, usually has the mean of two or three independent searches. Any CCSD(T) value with outer waters is ωB97M-V's, plus what CCSD(T) changes in the reaction without them, in which each proton is for this counted as H₃O⁺ less H₂O. There is none if a species has another form among the waters.", "free_energies": "All methods share the terms for nuclear motion: a rigid rotor with B3LYP-D4's unscaled harmonic vibrations, from differences of its forces, with Grimme's free-rotor entropy for modes under about 100 cm⁻¹. Small imaginary wavenumbers, which waters' nearly free turns often give, count as real. The terms include the spin's multiplicity and the symmetry number, which for a complex and its clusters is that of its donors on the nearest ideal polyhedron, halved if it's chiral and its ligand isn't. A linear complex has the whole molecule's, if that is larger. Other forms, conformers and orbital degeneracy aren't counted. Solutes are at 1 mol/L, and water is the pure liquid.", "open_forms": "Where one of the free ligand's lowest forms was closed by a hydrogen bond from an acidic OH, its open conformers were searched too, and the lowest was also given outer waters, unless it lay far higher.", "energies": "Final energies are single points by PySCF, in the def2-TZVPD basis with density fitting, in SMD's continuum of water at 25 °C, with SMD18's radii for Br and I and at least 2 Å for each metal. Elements past Kr have def2's scalar-relativistic core potentials, and there is no other relativity, no spin–orbit coupling and no counterpoise correction. The second continuum is C-PCM, with 1.2 times the van der Waals radii (1.32 Å for H, and at least 2.4 Å for metals) and no surface tensions. The values in a vacuum are on the same structures. There most ions with two or more negative charges don't bind their last electrons, which only the basis holds in.", "water": "With outer waters, a water molecule's chemical potential is the step from (H₂O)₁₂ to (H₂O)₁₃, by the means of about 16 searches of each. Without them, it's that of one molecule in the continuum, at 55.34 mol/L.", "properties": "Charges, spins and Wiberg's bond orders are of ωB97M-V's orbitals in SMD, in intrinsic atomic orbitals that are built on the free atoms' Hartree–Fock orbitals. The frontier levels are that calculation's too, where the lowest empty one is often a diffuse state, and the dipole is about the centre of mass.", "tests": "Of 464 species that were searched again with twice the starts, 13 came out over 14 kJ/mol lower with outer waters, which is 2.5 powers of ten in a constant, and 13 as much higher. The largest fall was 25 kJ/mol. Of 925 searches of outer waters on ions that had several, 1 ended over 25 kJ/mol above their middle one, or the lower of two. Such a stray is left out, but wouldn't be noticed in a complex with a ligand, which nearly always has only one. In 189 reactions with no outer waters, ωB97M-V/def2-QZVPPD was 2.9 kJ/mol from the main method on average (4.2% of their free energies' mean size). In 189 reactions with no outer waters, ωB97M-V by Psi4 was 0.9 kJ/mol from the main method on average (1.3% of their free energies' mean size).", "runs": "The runs below include those on rival forms, whose warnings needn't apply to the forms that are used."}, "results": [{"model": "with 12 outer waters", "equation": "[Sn(OH)₆]²⁻ + C₆H₈O₇ ⇌ [Sn(C₆H₅O₇)(OH)₃]²⁻ + 3 H₂O", "known_error": "We found too few measured constants of this sort to check it. As a rough guide, this is the check of our binding constants. Against 553 binding constants that were measured, or follow from measured constants, ωB97M-V's values with 12 outer waters were 2.5 powers of ten off on average (50% of their mean size), with a mean error of +1.8.", "scatter": "Independent searches of one solute's outer waters scatter by about 6 kJ/mol, which here is a standard deviation of about 1.3 in the value.", "log₁₀ K of exchange": {"ωB97M-V": 16.2, "PBE0-D3(BJ)": 17.3, "r²SCAN-D4": 14.2}, "agreement": "The 3 methods agree in sign, and span 3.1, or 19% of ωB97M-V's value. They share the structures and the model of the water, whose errors aren't in that spread."}, {"model": "with no outer waters", "equation": "[Sn(OH)₆]²⁻ + C₆H₈O₇ ⇌ [Sn(C₆H₅O₇)(OH)₃]²⁻ + 3 H₂O", "known_error": "We found too few measured constants of this sort to check it. As a rough guide, this is the check of our binding constants. Against 553 binding constants that were measured, or follow from measured constants, ωB97M-V's values with no outer waters were 9.3 powers of ten off on average (185% of their mean size), with a mean error of +9.3.", "log₁₀ K of exchange": {"ωB97M-V": 25.4, "PBE0-D3(BJ)": 27.3, "r²SCAN-D4": 25.8, "LC-ωPBE-D3(BJ)": 27.8}, "agreement": "The 4 methods agree in sign, and span 2.4, or 9% of ωB97M-V's value. They share the structures and the model of the water, whose errors aren't in that spread.", "in_another_continuum": {"ωB97M-V in C-PCM": 30.4}}], "free_energy's_parts_kJ_per_mol": {"ωB97M-V energy in a vacuum": -286.0, "ωB97M-V SMD solvation": 181.7, "B3LYP-D4 nuclear motion, with spin and symmetry": -40.8, "total with no outer waters": -145.1, "ωB97M-V change to the model with outer waters": 52.4, "total with 12 outer waters": -92.7}, "species": [{"species": "[Sn(OH)₆]²⁻", "spin": "singlet", "coordination_number": 6, "shape": "octahedral", "bonds_to_the_centre": [{"donor": "OH", "B3LYP-D4_lengths_Å": [2.088, 2.088, 2.088, 2.101, 2.101, 2.102], "ωB97M-V_bond_orders": [0.5, 0.5, 0.5, 0.49, 0.49, 0.49]}], "ωB97M-V_charges_e": {"Sn": 1.9, "OH, on average": -0.65}, "most_positive_proton": {"on": "O", "ωB97M-V_charge_e": 0.371, "B3LYP-D4_bond_length_Å": 0.969}, "ωB97M-V_levels_eV": {"highest filled": -9.989, "lowest empty": 0.61}, "ωB97M-V_dipole_D": 6.1, "ωB97M-V_SMD_solvation_energy_kJ_per_mol": -931.0, "B3LYP-D4_zero_point_energy_kJ_per_mol": 197.1, "B3LYP-D4_symmetric_stretch_of_the_bonds_to_the_centre_cm⁻¹": 502, "symmetry_number": 24, "searched": {"relaxations by the learned potential": 264, "constitutions ranked by DFT": 5, "forms that DFT began to relax": 5}, "its_clusters_with_outer_waters": [{"hydrogen_bonds_given_to_the_outer_waters": 6, "hydrogen_bonds_taken_from_them": 10, "ωB97M-V_charge_on_them_e": -0.72, "B3LYP-D4_bonds_to_the_centre_Å": {"OH": [2.075, 2.079, 2.095, 2.101, 2.102, 2.108]}, "ωB97M-V_chemical_potential_less_that_with_no_outer_waters_kJ_per_mol": -36.4}, {"hydrogen_bonds_given_to_the_outer_waters": 5, "hydrogen_bonds_taken_from_them": 10, "ωB97M-V_charge_on_them_e": -0.75, "B3LYP-D4_bonds_to_the_centre_Å": {"OH": [2.063, 2.078, 2.1, 2.107, 2.107, 2.112]}, "ωB97M-V_chemical_potential_less_that_with_no_outer_waters_kJ_per_mol": -35.8}, {"hydrogen_bonds_given_to_the_outer_waters": 6, "hydrogen_bonds_taken_from_them": 10, "ωB97M-V_charge_on_them_e": -0.72, "B3LYP-D4_bonds_to_the_centre_Å": {"OH": [2.079, 2.08, 2.092, 2.097, 2.098, 2.111]}, "ωB97M-V_chemical_potential_less_that_with_no_outer_waters_kJ_per_mol": -33.5}]}, {"species": "C₆H₈O₇", "spin": "singlet", "the_ligands'_movable_protons_are_on": {"alcohol O": 1, "carboxyl O (like atom 4)": 2, "carboxyl O (like atom 2)": 1}, "most_positive_proton": {"on": "O", "ωB97M-V_charge_e": 0.437, "B3LYP-D4_bond_length_Å": 0.977}, "ωB97M-V_most_negative_donor's_charge_e": -0.63, "ωB97M-V_levels_eV": {"highest filled": -10.718, "lowest empty": 0.805}, "ωB97M-V_dipole_D": 6.27, "ωB97M-V_SMD_solvation_energy_kJ_per_mol": -93.7, "B3LYP-D4_zero_point_energy_kJ_per_mol": 398.0, "symmetry_number": 1, "searched": {"relaxations by the learned potential": 528, "constitutions ranked by DFT": 5, "forms that DFT began to relax": 12}, "other_forms": [{"form": "C₆H₈O₇", "spin": "singlet", "the_ligands'_movable_protons_are_on": {"alcohol O": 1, "carboxyl O (like atom 4)": 2, "carboxyl O (like atom 2)": 1}, "conformation": "closed by a hydrogen bond from an acidic OH to another of its oxygens", "free_energy_above_it_with_no_outer_waters_kJ_per_mol": {"ωB97M-V": 4.2, "PBE0-D3(BJ)": 1.1, "r²SCAN-D4": 2.1, "LC-ωPBE-D3(BJ)": 2.2}}], "forms_compared_with_outer_waters": {"about": "Each is from its own search, and as DFT left it. Their free energies are by ωB97M-V and the learned potential's vibrations, and are unsure by about 10 kJ/mol. ", "forms": [{"form": "C₆H₈O₇", "spin": "singlet", "the_ligands'_movable_protons_are_on": {"alcohol O": 1, "carboxyl O (like atom 4)": 2, "carboxyl O (like atom 2)": 1}, "free_energy_kJ_per_mol": 0}, {"form": "C₆H₈O₇", "spin": "singlet", "the_ligands'_movable_protons_are_on": {"alcohol O": 1, "carboxyl O (like atom 4)": 2, "carboxyl O (like atom 2)": 1}, "conformation": "closed by a hydrogen bond from an acidic OH to another of its oxygens", "free_energy_kJ_per_mol": 3}]}, "its_clusters_with_outer_waters": [{"hydrogen_bonds_given_to_the_outer_waters": 3, "hydrogen_bonds_taken_from_them": 6, "ωB97M-V_charge_on_them_e": 0.13, "ωB97M-V_chemical_potential_less_that_with_no_outer_waters_kJ_per_mol": -11.0}, {"hydrogen_bonds_given_to_the_outer_waters": 3, "hydrogen_bonds_taken_from_them": 5, "ωB97M-V_charge_on_them_e": 0.15, "ωB97M-V_chemical_potential_less_that_with_no_outer_waters_kJ_per_mol": -15.3}, {"hydrogen_bonds_given_to_the_outer_waters": 3, "hydrogen_bonds_taken_from_them": 6, "ωB97M-V_charge_on_them_e": 0.14, "ωB97M-V_chemical_potential_less_that_with_no_outer_waters_kJ_per_mol": -0.6}]}, {"species": "[Sn(C₆H₅O₇)(OH)₃]²⁻", "spin": "singlet", "coordination_number": 6, "shape": "octahedral", "opposite_each_other": ["OH and alcohol O of C₆H₅O₇", "OH and carboxyl O (like atom 2) of C₆H₅O₇", "OH and carboxyl O (like atom 4) of C₆H₅O₇"], "bonds_to_the_centre": [{"donor": "alcohol O of C₆H₅O₇", "B3LYP-D4_lengths_Å": [2.082], "ωB97M-V_bond_orders": [0.44]}, {"donor": "carboxyl O (like atom 4) of C₆H₅O₇", "B3LYP-D4_lengths_Å": [2.174], "ωB97M-V_bond_orders": [0.36]}, {"donor": "carboxyl O (like atom 2) of C₆H₅O₇", "B3LYP-D4_lengths_Å": [2.178], "ωB97M-V_bond_orders": [0.35]}, {"donor": "OH", "B3LYP-D4_lengths_Å": [2.034, 2.038, 2.044], "ωB97M-V_bond_orders": [0.58, 0.58, 0.57]}], "ωB97M-V_charges_e": {"Sn": 1.93, "C₆H₅O₇": -2.15, "OH, on average": -0.59}, "the_ligands'_movable_protons_are_on": {"carboxyl O (like atom 4)": 1}, "most_positive_proton": {"on": "O", "ωB97M-V_charge_e": 0.386, "B3LYP-D4_bond_length_Å": 1.023}, "ωB97M-V_levels_eV": {"highest filled": -9.641, "lowest empty": 0.575}, "ωB97M-V_dipole_D": 7.79, "ωB97M-V_SMD_solvation_energy_kJ_per_mol": -750.6, "B3LYP-D4_zero_point_energy_kJ_per_mol": 409.5, "symmetry_number": 0.5, "searched": {"relaxations by the learned potential": 308, "constitutions ranked by DFT": 32, "forms that DFT began to relax": 9}, "B3LYP-D4_harmonic_wavenumbers_cm⁻¹": "46 54 72 75 97 101 113 131 140 162 173 180 183 198 206 217 224 241 262 297 328 335 414 430 506 515 518 540 545 568 580 623 680 721 746 820 828 831 837 854 904 910 941 955 995 1071 1096 1166 1203 1272 1297 1323 1341 1370 1384 1399 1404 1501 1618 1666 1739 2752 3056 3059 3120 3161 3791 3792 3795", "B3LYP-D4_atoms_Å": "Sn 0.000 0.000 0.000; O 0.727 -0.237 -1.937; C 1.986 0.394 -2.096; C 3.109 -0.515 -1.566; C 3.026 -0.977 -0.113; O 1.930 -0.830 0.558; O 4.026 -1.516 0.385; C 2.212 0.661 -3.597; C 1.085 1.408 -4.285; O 1.268 2.178 -5.218; O -0.138 1.150 -3.848; C 2.006 1.735 -1.297; O 1.156 1.817 -0.331; O 2.817 2.623 -1.578; H 4.089 -0.037 -1.711; H 3.111 -1.433 -2.179; H 3.151 1.197 -3.768; H 2.287 -0.316 -4.103; O -1.708 0.828 -0.758; O -0.210 0.663 1.911; O -0.696 -1.903 0.217; H -0.051 0.523 -3.044; H -2.338 1.004 -0.043; H -0.670 -0.008 2.438; H -1.655 -1.919 0.073", "its_clusters_with_outer_waters": [{"hydrogen_bonds_given_to_the_outer_waters": 3, "hydrogen_bonds_taken_from_them": 12, "ωB97M-V_charge_on_them_e": -0.63, "B3LYP-D4_bonds_to_the_centre_Å": {"alcohol O of C₆H₅O₇": [2.087], "carboxyl O (like atom 4) of C₆H₅O₇": [2.15], "carboxyl O (like atom 2) of C₆H₅O₇": [2.153], "OH": [2.044, 2.046, 2.048]}, "ωB97M-V_chemical_potential_less_that_with_no_outer_waters_kJ_per_mol": -18.9}], "the_first_cluster's_B3LYP-D4_atoms_Å": "Sn 0.000 0.000 0.000; O 1.104 -0.674 -1.638; C 2.340 0.026 -1.726; C 3.380 -0.574 -0.759; C 2.956 -0.812 0.682; O 1.785 -0.486 1.095; O 3.779 -1.339 1.458; C 2.871 -0.102 -3.166; C 1.900 0.339 -4.239; O 2.252 0.886 -5.275; O 0.621 0.065 -4.019; C 2.094 1.524 -1.371; O 1.090 1.757 -0.601; O 2.833 2.408 -1.818; H 4.284 0.054 -0.738; H 3.694 -1.553 -1.152; H 3.811 0.447 -3.289; H 3.077 -1.169 -3.353; O -1.615 0.539 -1.134; O -0.615 0.993 1.682; O -0.700 -1.837 0.559; H 0.536 -0.321 -3.084; H -2.289 0.938 -0.543; H -0.612 0.372 2.434; H -1.488 -2.066 0.026; O -2.819 -1.906 -1.447; H -2.467 -2.355 -2.230; H -2.442 -0.992 -1.488; O -0.373 -1.609 3.262; H -1.059 -1.991 3.828; H -0.641 -1.829 2.336; O 6.240 -2.193 0.552; H 6.682 -2.555 1.334; H 5.364 -1.881 0.882; O -1.448 2.814 -2.671; H -1.435 1.992 -2.121; H -1.514 2.489 -3.597; O -1.317 1.848 -5.312; H -0.603 2.482 -5.557; H -0.816 1.071 -5.003; O 0.907 4.186 -3.028; H 0.086 3.682 -2.802; H 1.626 3.702 -2.576; O 0.951 3.437 -5.692; H 1.482 2.618 -5.685; H 0.992 3.755 -4.755; O 2.158 -2.916 3.185; H 1.319 -2.419 3.303; H 2.750 -2.300 2.702; O -3.134 1.752 0.990; H -2.242 1.563 1.379; H -3.153 2.712 0.860; O 0.839 3.184 2.406; H 0.315 2.384 2.148; H 0.467 3.456 3.257; O 1.584 -3.419 -1.833; H 1.475 -3.707 -0.900; H 1.397 -2.456 -1.795; O 0.929 -3.994 0.837; H 0.310 -3.227 0.738; H 1.464 -3.750 1.623"}], "run_times": ["a search by a learned potential (OrbMol-v2, with a cheap continuum), with single points by B3LYP-D4 in C-PCM water in PySCF, 2 runs (3 to 13 atoms): 18 to 76 s each on 8 vCPUs (AMD EPYC).", "relaxation of the likeliest forms by B3LYP-D4 in C-PCM water, in PySCF, 3 runs (13 to 21 atoms): 133 to 549 s each on 8 vCPUs (AMD EPYC).", "a search by a learned potential (OrbMol-v2, with a cheap continuum), with single points and forces by B3LYP-D4 in C-PCM water in PySCF (13 atoms): 128 s on 8 vCPUs (AMD EPYC).", "relaxation of the likeliest forms by B3LYP-D4 in C-PCM water, in PySCF (3 atoms): 17 s on 4 vCPUs (AMD EPYC).", "vibrations by B3LYP-D4 in C-PCM water, in PySCF (3 atoms): 5 s on 4 vCPUs (AMD EPYC).", "def2-TZVPD single points in PySCF, in four functionals in SMD water, and in ωB97M-V also in C-PCM and a vacuum, 11 runs (3 to 21 atoms): 11 to 1,113 s each on 4 vCPUs (AMD EPYC, Intel Xeon).", "vibrations by B3LYP-D4 in C-PCM water, in PySCF, 4 runs (13 to 25 atoms): 118 to 1,789 s each on 16 vCPUs (AMD EPYC, Intel Xeon).", "a search of outer waters by a learned potential (OrbMol-v2, with a cheap continuum), 10 runs (49 to 61 atoms): 632 to 1,365 s each on 32 vCPUs (AMD EPYC, Intel Xeon).", "relaxation with outer waters by B3LYP-D4 in C-PCM water, in PySCF, 9 runs (49 to 57 atoms): 641 to 1,266 s each on 16 vCPUs (AMD EPYC, Intel Xeon).", "vibrations with outer waters by B3LYP-D4 in C-PCM water, in PySCF, 19 runs (49 to 61 atoms): 1,184 to 3,437 s each on 32 vCPUs (AMD EPYC, Intel Xeon).", "def2-TZVPD single points in PySCF, in three functionals in SMD water, 3 runs (49 atoms): 842 to 867 s each on 16 vCPUs (AMD EPYC).", "a search by a learned potential (OrbMol-v2, with a cheap continuum), with single points by B3LYP-D4 in C-PCM water in PySCF (21 atoms): 308 s on 16 vCPUs (AMD EPYC).", "a search by a learned potential (OrbMol-v2, with a cheap continuum), with single points and forces by B3LYP-D4 in C-PCM water in PySCF, 2 runs (21 to 31 atoms): 368 to 1,095 s each on 16 vCPUs (AMD EPYC).", "def2-TZVPD single points in PySCF, in three functionals in SMD water, 7 runs (57 to 61 atoms): 830 to 1,340 s each on 32 vCPUs (AMD EPYC, Intel Xeon).", "relaxation of the likeliest forms by B3LYP-D4 in C-PCM water, in PySCF (28 atoms): 805 s on 16 vCPUs (AMD EPYC).", "def2-TZVPD single points in PySCF, in four functionals in SMD water, and in ωB97M-V also in C-PCM and a vacuum, 4 runs (25 to 28 atoms): 512 to 1,181 s each on 8 vCPUs (AMD EPYC, Intel Xeon).", "relaxation with outer waters by B3LYP-D4 in C-PCM water, in PySCF (61 atoms): 755 s on 32 vCPUs (AMD EPYC)."]}